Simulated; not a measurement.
{"formula": "Pd8SnBi2", "space_group": "Immm", "property": "plasma frequency and Fermi velocity", "method": {"name": "r²SCAN", "program": "The DFT code and BoltzTraP2 26.3.1", "known_error": "In our tests on 28 metals, its plasma frequencies missed the measured ones by 13% in the median and were mostly too high, most of all in the magnets Fe and FeSn, at 1.7 and 2.6 times the measured."}, "notes": ["BoltzTraP2 interpolated the bands from 1258 irreducible k-points. The sums over the Fermi surface are at 300 K, without spin–orbit coupling. The plasma frequency is Drude's, unscreened. All electrons are taken to have one mean free path λ, which isn't calculated. Correlations that make electrons heavier are left out."], "structure": {"cell": {"a": 3.99, "b": 8.04, "c": 12.165}, "sites": [["Pd", "4g", 0, 0.2429, 0], ["Pd", "4i", 0, 0, 0.1669], ["Pd", "8l", 0, 0.2506, 0.3357], ["Sn", "2b", 0, 0.5, 0.5], ["Bi", "4j", 0.5, 0, 0.3443]], "relaxed_in": "r²SCAN", "starting_structure": "a calculated one from the Alexandria database"}, "values": {"plasma_frequency_eV": 4.78, "rms_fermi_velocity_1e5_m_per_s": 6.41, "resistivity_times_mean_free_path_1e-16_ohm_m2": 15.0, "lowest_plasma_frequency_eV": 3.72, "highest_plasma_frequency_eV": 6.13, "resistivity_times_mean_free_path_along_best_axis_1e-16_ohm_m2": 10.2, "resistivity_times_mean_free_path_along_worst_axis_1e-16_ohm_m2": 21.3}, "ground_state": {"method": "r²SCAN", "program": "dft", "energy_above_hull_meV_per_atom": 28, "magnetic_order": "none"}, "notes_on_the_results": {"notes": ["The plasma frequency is 6.13 eV along b, 4.15 along c and 3.72 along a, with a root mean square of 4.78. On their own k-mesh, these sums have 0.38 states per eV and atom at the Fermi level.", "The resistivity times λ is 10.2 × 10⁻¹⁶ Ω m² along b, 18.1 along c and 21.3 along a, with a harmonic mean of 15.0."]}, "run_times": {"this_property": ["r²SCAN single point with band energies, 8 runs (11 atoms, 288 k-points): from 14 s (bands at 76 k-points) to 56 s (bands at 629 k-points) on 16 vCPUs, summing to 4.2 min.", "BoltzTraP2, band interpolation and Boltzmann transport, 4 runs (11 atoms, 6 bands): from 10 s (76 irreducible k-points) to 17 s (1,258 irreducible k-points) on 4 vCPUs (AMD EPYC), summing to 48 s.", "Together these used 71 vCPU-minutes."]}}